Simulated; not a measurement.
{"series": "Exchange of hydroxide, oxide or water for C₂H₄O₂, to give Mo(VI) with 1 × acetate, at a net charge of q", "what_changes": "the net charge q, by protons", "about": "These values are gathered from the members' own records, and the series may have further members that aren't given here. A pair of members is compared in the methods that have both. The methods disagree on it if two put it in opposite orders, each by more than any stated margin, and it's otherwise too close to tell if one is within that margin. Signs are counted likewise. A percentage is null where the mean size is within the margin. Agreement between methods doesn't show that they're right.", "quantities": [{"quantity": "log₁₀ K of exchange, with 12 outer waters", "methods_and_checks": ["Single points in def2-TZVPD and SMD water, with any CCSD(T) in a local approximation (DLPNO) and near its basis limit, on B3LYP-D4's structures and vibrations of the lowest forms that a learned potential proposed, at 25 °C. Any CCSD(T) has ωB97M-V's outer waters. All methods share their arrangements, which scatter by about 6 kJ/mol a solute, so small differences between members may be chance. We found too few measured constants of this sort to check it. As a rough guide, this is the check of our binding constants. Against 553 binding constants that were measured, or follow from measured constants, ωB97M-V's values with 12 outer waters were 2.5 powers of ten off on average (50% of their mean size), with a mean error of +1.8.", {"for": ["q = 0", "q = −2"], "about": "The local approximation can err more for a metal's oxo ions than for other species. On seven such reactions it was within 0.04 eV of canonical CCSD(T) for four, and off by 1.0, 2.2 and 2.3 powers of ten for the rest, the last being for HMnO₄'s pKa with no outer waters, which it puts at −2.0 against the canonical −4.3 (about 50% off)."}], "members": [{"member": "q = 0", "note": "[MoO₂(OH)₂(H₂O)] + C₂H₄O₂ ⇌ [MoO₂(C₂H₃O₂)(OH)(H₂O)₂].", "ωB97M-V": 3.8, "PBE0-D3(BJ)": 2.2, "r²SCAN-D4": 3.6, "CCSD(T)": 5.0}, {"member": "q = −1", "note": "[MoO₃(OH)]⁻ + C₂H₄O₂ ⇌ [MoO₃(C₂H₃O₂)(H₂O)]⁻.", "ωB97M-V": -0.4, "PBE0-D3(BJ)": -4.3, "r²SCAN-D4": -2.1}, {"member": "q = −2", "note": "[MoO₄]²⁻ + C₂H₄O₂ ⇌ [MoO₃(C₂H₃O₂)(OH)]²⁻. Its record lists a doubt.", "ωB97M-V": -1.4, "PBE0-D3(BJ)": -3.8, "r²SCAN-D4": -3.1, "CCSD(T)": -1.3}], "agreement": {"margin": 0.5, "all methods": {"on_each_member's_sign": {"agree": 2, "disagree": 0, "too_close_to_tell": 1}, "on_each_pair's_order": {"agree": 2, "disagree": 0, "too_close_to_tell": 1}}, "PBE0-D3(BJ) against ωB97M-V": {"on_each_member's_sign": {"agree": 2, "disagree": 0, "too_close_to_tell": 1}, "on_each_pair's_order": {"agree": 2, "disagree": 0, "too_close_to_tell": 1}, "mean_difference": -2.63, "mean_absolute_difference_as_percent_of_the_mean_size": 141.1, "mean_absolute_difference_in_changes_between_members_as_percent_of_their_mean_size": 44.2}, "r²SCAN-D4 against ωB97M-V": {"on_each_member's_sign": {"agree": 2, "disagree": 0, "too_close_to_tell": 1}, "on_each_pair's_order": {"agree": 3, "disagree": 0}, "mean_difference": -1.2, "mean_absolute_difference_as_percent_of_the_mean_size": 64.3, "mean_absolute_difference_in_changes_between_members_as_percent_of_their_mean_size": 28.8}, "CCSD(T) against ωB97M-V": {"on_each_member's_sign": {"agree": 2, "disagree": 0}, "on_each_pair's_order": {"agree": 1, "disagree": 0}, "mean_difference": 0.65, "mean_absolute_difference_as_percent_of_the_mean_size": 25.0, "mean_absolute_difference_in_changes_between_members_as_percent_of_their_mean_size": 21.2}}}, {"quantity": "log₁₀ K of exchange, with no outer waters", "methods_and_checks": ["Single points in def2-TZVPD and SMD water, with any CCSD(T) in a local approximation (DLPNO) and near its basis limit, on B3LYP-D4's structures and vibrations of the lowest forms that a learned potential proposed, at 25 °C. Each species' form was chosen by ωB97M-V, allowing for outer waters, and so needn't be its lowest without them, or in another method. We found too few measured constants of this sort to check it. As a rough guide, this is the check of our binding constants. Against 553 binding constants that were measured, or follow from measured constants, ωB97M-V's values with no outer waters were 9.3 powers of ten off on average (185% of their mean size), with a mean error of +9.3.", "The local approximation can err more for a metal's oxo ions than for other species. On seven such reactions it was within 0.04 eV of canonical CCSD(T) for four, and off by 1.0, 2.2 and 2.3 powers of ten for the rest, the last being for HMnO₄'s pKa with no outer waters, which it puts at −2.0 against the canonical −4.3 (about 50% off)."], "members": [{"member": "q = 0", "note": "[MoO₂(OH)₂(H₂O)] + C₂H₄O₂ ⇌ [MoO₂(C₂H₃O₂)(OH)(H₂O)₂].", "ωB97M-V": -2.0, "PBE0-D3(BJ)": -2.2, "r²SCAN-D4": -1.1, "LC-ωPBE-D3(BJ)": -2.0, "CCSD(T)": -0.7}, {"member": "q = −1", "note": "[MoO₃(OH)]⁻ + C₂H₄O₂ ⇌ [MoO₃(C₂H₃O₂)]⁻ + H₂O.", "ωB97M-V": -1.7, "PBE0-D3(BJ)": -1.9, "r²SCAN-D4": -1.9, "LC-ωPBE-D3(BJ)": -1.7}, {"member": "q = −2", "note": "[MoO₄]²⁻ + C₂H₄O₂ ⇌ [MoO₃(C₂H₃O₂)(OH)]²⁻. Its record lists a doubt.", "ωB97M-V": -2.5, "PBE0-D3(BJ)": -3.3, "r²SCAN-D4": -2.3, "LC-ωPBE-D3(BJ)": -2.8, "CCSD(T)": -2.4}]}, {"quantity": "the product's shortest bond from the centre to that ligand, in Å", "methods_and_checks": ["B3LYP-D4 in C-PCM water, with no outer waters. Each species' form was chosen by ωB97M-V, allowing for outer waters, and so needn't be its lowest without them, or in another method."], "members": [{"member": "q = 0", "note": "In [MoO₂(C₂H₃O₂)(OH)(H₂O)₂].", "B3LYP-D4": 2.032}, {"member": "q = −1", "note": "In [MoO₃(C₂H₃O₂)]⁻.", "B3LYP-D4": 1.977}, {"member": "q = −2", "note": "In [MoO₃(C₂H₃O₂)(OH)]²⁻.", "B3LYP-D4": 2.482}]}]}